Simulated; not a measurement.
{"material": "amorphous Al₀.₅Mg₀.₅O₀.₉₁N₀.₂₃ on monolayer WS₂", "family": "amorphous insulators on monolayer channels", "design": {"channel": "WS2", "host": "Mg", "guest": "Al", "share": 0.5, "nitrogen": 0.2}, "what": "one periodic stack of amorphous Al₀.₅Mg₀.₅O₀.₉₁N₀.₂₃ and monolayer WS₂, with two interfaces", "formula": "Al34Mg34W12H8N16O65S24", "method": "A stack is periodic, with one perfect trigonal prismatic sheet of 12 formula units between the two faces of a film of the insulator. The film was melted and quenched alone by the learned potential PET-MAD, with every mass set to 25 u, and four hydrogens on each face, which extra anions balance (two H₂O in an oxide). Restraints kept it within 21 Å, the anions apart, and each hydrogen on an anion near its face. That potential, with D3's dispersion, laid the sheet on the film and set the stack's height. Then r²SCAN+rVV10 relaxed its atoms for up to about eight steps at Γ, and r²SCAN at one other k-point lined up the sheet and the film's middle by the potentials at their atoms. The insulator's edges are medians over 6 cells of the glass alone, which PET-MAD quenched and r²SCAN relaxed. They are from PBE0 with 1/ε∞ of exact exchange, in one snapshot of PET-MAD's zero-point and 300 K vibrations. The sheet is cut from the 2H crystal, as r²SCAN+rVV10 relaxes that. Its edges are the free sheet's in HSE06, each moved as spin–orbit coupling moves r²SCAN's. The code is our DFT code, but for the crystal, the spin–orbit shifts and the glass's ε∞, which are VASP's.", "check_against_measurements": {"summary": "This method failed its check, against 20 barriers for holes by photoemission on MoS₂ and WS₂ of one or more layers. A change of insulator was 1.31 eV off (root mean square), where 0.5 was allowed and predicting no change gives 1.28. The values were 1.0 eV off, and the worst, one each of TiO₂ and ZnO, 2.5 eV. Three changes of channel on silica were 0.95 eV off, against 0.57. Six conduction edges by internal photoemission were from 0.4 eV too low to 1.4 eV too high. These figures are from before hydrogen was tethered to the anions in the melt. The channel's gap, which the barrier for electrons subtracts, is unchecked, as are the density, the permittivity and the bonds.", "properties": {}}, "caveats": ["The barriers rest on the dipoles of the film's faces, which the potential and the assumed amount of hydrogen set, and the standard errors leave that out. The potential feels no long-range field, and nothing keeps a film unpolarised. So a stack's barriers are for the film's middle, between faces whose own can differ by 2 eV. An insulator that is grown on a sheet may meet it quite differently, and its screening of the sheet's gap isn't included.", "A stack has a gap if r²SCAN gives it over 0.3 eV at its one k-point. The others are averaged in, and the mean is unsound if they are the majority.", "By our own rule, a cell is partly crystallised if its cations' strongest Bragg peak is over half a perfect crystal's. Glassy ones have 0.15 to 0.4 of it, and some lie between.", "The hybrid's gaps of these glasses can miss those of real films by about 2 eV either way. Silica's is 9.9 eV against a measured 8.9 (Afanas'ev and Stesmans, 2000).", "The quick quench leaves defects in some films, such as molecules of water, or silicon with under four anions."], "against_photoemission": "This very pair wasn't compared. In the check's Al₂O₃ on monolayer WS₂, the barrier for holes is 0.32 eV above one group's measured value. Nitrogen moves the valence edge, and this design may miss by another amount.", "this_stack": {"electron_barrier_ev": 3.014, "hole_barrier_ev": -0.08, "r2scan_gap_at_one_k_point_ev": 0.703}, "mean_of_all_stacks": {"electron_barrier_ev": 2.259, "hole_barrier_ev": 0.674, "percent_with_a_gap": 93.75}, "partly_crystallised": false, "strongest_bragg_peak_of_the_cations": 0.225, "closest_pair_across_without_hydrogen": {"atoms": "S–Mg", "angstrom": 2.58}, "hydrogens_on_no_anion": 0, "oxygens_with_two_or_more_hydrogens": 0, "quench_ps": 14.4, "structure_from_learned_potential": {"lattice_angstrom": [[10.97, 0.0, 0.0], [-5.485, 9.5, 0.0], [0.0, 0.0, 26.159]], "sites_fractional": [["W", 0.1765, 0.6894, 0.058], ["S", 0.8434, 0.3564, 0.9986], ["S", 0.8438, 0.3561, 0.1163], ["W", 0.3439, 0.0229, 0.0577], ["S", 0.0102, 0.6894, 0.9982], ["S", 0.0114, 0.6915, 0.1181], ["W", 0.1772, 0.1905, 0.057], ["S", 0.8429, 0.8551, 0.9983], ["S", 0.8443, 0.858, 0.1177], ["W", 0.344, 0.5228, 0.0579], ["S", 0.0097, 0.1896, 0.9975], ["S", 0.0097, 0.1883, 0.1165], ["W", 0.5098, 0.8554, 0.0575], ["S", 0.1773, 0.5227, 0.9982], ["S", 0.177, 0.5224, 0.1175], ["W", 0.5093, 0.3545, 0.0587], ["S", 0.1767, 0.0222, 0.998], ["S", 0.1768, 0.025, 0.1165], ["W", 0.6769, 0.6907, 0.0587], ["S", 0.3455, 0.3572, 0.998], ["S", 0.3431, 0.3562, 0.1174], ["W", 0.8429, 0.0226, 0.0574], ["S", 0.5102, 0.6881, 0.9984], ["S", 0.5101, 0.69, 0.1177], ["W", 0.6753, 0.1879, 0.058], ["S", 0.3429, 0.8555, 0.998], ["S", 0.3435, 0.8561, 0.1175], ["W", 0.8456, 0.5248, 0.0585], ["S", 0.5106, 0.19, 0.9982], ["S", 0.5094, 0.1881, 0.1181], ["W", 0.01, 0.8558, 0.0579], ["S", 0.6773, 0.5228, 0.001], ["S", 0.6769, 0.5234, 0.1182], ["W", 0.0113, 0.3559, 0.0577], ["S", 0.6763, 0.0228, 0.9976], ["S", 0.6762, 0.0214, 0.1171], ["Al", 0.7836, 0.5378, 0.4764], ["O", 0.2846, 0.8172, 0.3019], ["Mg", 0.282, 0.4611, 0.2774], ["O", 0.8426, 0.1758, 0.2168], ["Mg", 0.7229, 0.2197, 0.4887], ["Al", 0.5708, 0.1507, 0.6946], ["O", 0.6717, 0.8309, 0.8883], ["O", 0.0002, 0.1074, 0.4703], ["O", 0.9801, 0.796, 0.3255], ["Mg", 0.862, 0.8218, 0.7284], ["O", 0.3313, 0.8444, 0.7857], ["Al", 0.15, 0.0989, 0.4483], ["N", 0.9353, 0.65, 0.5231], ["Al", 0.6889, 0.1843, 0.811], ["O", 0.7206, 0.2869, 0.5651], ["N", 0.8741, 0.7599, 0.8034], ["O", 0.418, 0.5955, 0.5247], ["Al", 0.8691, 0.1951, 0.7125], ["Mg", 0.9805, 0.6262, 0.6909], ["Mg", 0.4134, 0.0191, 0.3059], ["Al", 0.6323, 0.5004, 0.6713], ["O", 0.481, 0.1643, 0.361], ["Mg", 0.2678, 0.4641, 0.5774], ["Mg", 0.0326, 0.4079, 0.6179], ["Mg", 0.0351, 0.7515, 0.4521], ["Al", 0.7093, 0.9174, 0.5275], ["O", 0.4084, 0.7032, 0.6222], ["Mg", 0.8305, 0.6161, 0.3519], ["O", 0.8036, 0.107, 0.8322], ["O", 0.9671, 0.5514, 0.6212], ["Al", 0.9556, 0.453, 0.4114], ["O", 0.6935, 0.2904, 0.2583], ["Al", 0.3901, 0.7323, 0.5527], ["O", 0.362, 0.6237, 0.2304], ["O", 0.8898, 0.4734, 0.3531], ["O", 0.1488, 0.9187, 0.2276], ["O", 0.3466, 0.8002, 0.4961], ["O", 0.5619, 0.6338, 0.4147], ["Mg", 0.3553, 0.9983, 0.8408], ["Al", 0.75, 0.1636, 0.6002], ["O", 0.6275, 0.5163, 0.8877], ["Mg", 0.2518, 0.1858, 0.5842], ["Al", 0.5161, 0.5686, 0.3513], ["N", 0.8581, 0.0112, 0.7322], ["Mg", 0.4393, 0.7874, 0.2731], ["Mg", 0.267, 0.7179, 0.3682], ["Mg", 0.249, 0.1773, 0.8015], ["O", 0.1858, 0.9758, 0.7843], ["O", 0.1501, 0.8165, 0.691], ["O", 0.8309, 0.4085, 0.4591], ["O", 0.0812, 0.3478, 0.5487], ["O", 0.3951, 0.1734, 0.2658], ["Al", 0.7803, 0.7749, 0.6121], ["Mg", 0.4743, 0.7628, 0.4458], ["O", 0.8057, 0.1072, 0.5392], ["N", 0.4195, 0.2207, 0.8465], ["N", 0.6052, 0.4437, 0.5028], ["O", 0.5139, 0.8391, 0.7051], ["Mg", 0.7927, 0.4898, 0.5747], ["N", 0.5793, 0.0639, 0.6343], ["O", 0.6179, 0.5161, 0.7939], ["N", 0.3374, 0.4062, 0.3463], ["Mg", 0.4562, 0.4881, 0.756], ["Mg", 0.0913, 0.7554, 0.2735], ["Al", 0.3611, 0.2128, 0.695], ["Mg", 0.8545, 0.3828, 0.2116], ["N", 0.3251, 0.5728, 0.7475], ["Al", 0.4123, 0.7539, 0.7641], ["Mg", 0.5381, 0.5224, 0.5586], ["O", 0.1293, 0.0688, 0.3804], ["O", 0.3005, 0.5697, 0.4274], ["O", 0.8407, 0.67, 0.4266], ["Mg", 0.1872, 0.1114, 0.2448], ["N", 0.1654, 0.289, 0.2321], ["Mg", 0.8952, 0.1304, 0.4101], ["Mg", 0.4251, 0.4838, 0.4596], ["Al", 0.9831, 0.9556, 0.3387], ["Mg", 0.6936, 0.6878, 0.8438], ["Mg", 0.6336, 0.91, 0.3536], ["Mg", 0.1926, 0.5938, 0.4824], ["Mg", 0.3279, 0.9689, 0.5089], ["O", 0.1408, 0.9452, 0.4778], ["O", 0.5548, 0.0421, 0.8506], ["O", 0.6982, 0.5881, 0.6097], ["O", 0.5867, 0.8367, 0.7961], ["Al", 0.945, 0.1199, 0.7929], ["Al", 0.6475, 0.9503, 0.8509], ["N", 0.5528, 0.3073, 0.67], ["Mg", 0.5284, 0.2041, 0.5989], ["Mg", 0.7499, 0.7859, 0.4267], ["O", 0.2044, 0.4501, 0.6597], ["Al", 0.9849, 0.1888, 0.2549], ["O", 0.1553, 0.9028, 0.8761], ["Mg", 0.0051, 0.8865, 0.538], ["O", 0.7197, 0.1345, 0.4126], ["Al", 0.812, 0.5719, 0.7779], ["N", 0.2926, 0.2946, 0.7382], ["O", 0.943, 0.8591, 0.6486], ["O", 0.6359, 0.5155, 0.3295], ["O", 0.9732, 0.5776, 0.7604], ["O", 0.517, 0.7178, 0.3236], ["Al", 0.5406, 0.081, 0.4071], ["O", 0.1667, 0.5199, 0.3288], ["Al", 0.2602, 0.9114, 0.7418], ["Al", 0.1284, 0.9146, 0.6429], ["O", 0.0331, 0.3428, 0.408], ["N", 0.3221, 0.2606, 0.454], ["Al", 0.9896, 0.4472, 0.3071], ["Al", 0.6692, 0.9525, 0.7403], ["Mg", 0.5838, 0.3278, 0.3074], ["Al", 0.1891, 0.3864, 0.7285], ["O", 0.3978, 0.0769, 0.7211], ["Al", 0.5944, 0.3819, 0.8404], ["O", 0.5222, 0.567, 0.6865], ["Mg", 0.9555, 0.4252, 0.7964], ["O", 0.0494, 0.0753, 0.8289], ["N", 0.7508, 0.372, 0.8184], ["O", 0.5933, 0.0011, 0.2915], ["O", 0.4586, 0.8948, 0.3927], ["O", 0.0054, 0.053, 0.2825], ["Al", 0.0686, 0.6713, 0.5704], ["O", 0.1485, 0.8568, 0.5824], ["Al", 0.0397, 0.9051, 0.8264], ["O", 0.8002, 0.8289, 0.5475], ["O", 0.5595, 0.8821, 0.5619], ["Al", 0.5553, 0.8827, 0.6344], ["O", 0.5103, 0.1296, 0.469], ["O", 0.7195, 0.8811, 0.6382], ["N", 0.6879, 0.1346, 0.7418], ["Mg", 0.9296, 0.0449, 0.6441], ["Al", 0.9951, 0.1728, 0.5318], ["Al", 0.3794, 0.5975, 0.677], ["O", 0.9928, 0.5401, 0.252], ["O", 0.3763, 0.3793, 0.5921], ["Al", 0.462, 0.2595, 0.4919], ["O", 0.2294, 0.0958, 0.6508], ["Al", 0.208, 0.4362, 0.3809], ["N", 0.896, 0.2161, 0.6443], ["O", 0.672, 0.8813, 0.4645], ["O", 0.8306, 0.9404, 0.3719], ["O", 0.0987, 0.631, 0.4234], ["O", 0.9126, 0.2566, 0.3043], ["Mg", 0.3349, 0.234, 0.376], ["N", 0.0126, 0.2975, 0.7601], ["O", 0.7887, 0.6075, 0.7085], ["O", 0.0457, 0.0769, 0.5729], ["Al", 0.7364, 0.1607, 0.2705], ["O", 0.3839, 0.1454, 0.5475], ["O", 0.1942, 0.6165, 0.5604], ["H", 0.1797, 0.3321, 0.1968], ["H", 0.1956, 0.9137, 0.1973], ["H", 0.3087, 0.609, 0.1997], ["H", 0.4415, 0.1893, 0.2331], ["H", 0.3898, 0.2228, 0.8835], ["H", 0.7093, 0.8499, 0.9225], ["H", 0.6379, 0.5077, 0.9238], ["H", 0.1299, 0.8809, 0.9113]]}, "structure_after_r2scan": {"lattice_angstrom": [[10.97, 0.0, 0.0], [-5.485, 9.5, 0.0], [0.0, 0.0, 26.159]], "sites_fractional": [["W", 0.1816, 0.7504, 0.0575], ["S", 0.8481, 0.4177, 0.9979], ["S", 0.8485, 0.4153, 0.1168], ["W", 0.3487, 0.0843, 0.0573], ["S", 0.0146, 0.7505, 0.9979], ["S", 0.0163, 0.7512, 0.1182], ["W", 0.1829, 0.2513, 0.0569], ["S", 0.8491, 0.9172, 0.9986], ["S", 0.8502, 0.9199, 0.1184], ["W", 0.3492, 0.5842, 0.0578], ["S", 0.0157, 0.2505, 0.9967], ["S", 0.0166, 0.2507, 0.1167], ["W", 0.5155, 0.9171, 0.0574], ["S", 0.1831, 0.5843, 0.9973], ["S", 0.1817, 0.5834, 0.1172], ["W", 0.5157, 0.4174, 0.0581], ["S", 0.1819, 0.0835, 0.9973], ["S", 0.1831, 0.0859, 0.1175], ["W", 0.6821, 0.752, 0.059], ["S", 0.3507, 0.4185, 0.9974], ["S", 0.349, 0.4176, 0.1176], ["W", 0.8489, 0.085, 0.0575], ["S", 0.5157, 0.7502, 0.9982], ["S", 0.5145, 0.7511, 0.1183], ["W", 0.6804, 0.2484, 0.0572], ["S", 0.3486, 0.9173, 0.9974], ["S", 0.3487, 0.9173, 0.1174], ["W", 0.8496, 0.5853, 0.0585], ["S", 0.5152, 0.251, 0.9974], ["S", 0.5151, 0.2498, 0.1178], ["W", 0.0163, 0.9177, 0.0581], ["S", 0.6837, 0.5868, 0.9998], ["S", 0.6821, 0.5843, 0.1187], ["W", 0.0165, 0.4168, 0.0569], ["S", 0.6818, 0.0832, 0.9969], ["S", 0.6812, 0.0825, 0.1173], ["Al", 0.7828, 0.5279, 0.4774], ["O", 0.2803, 0.8037, 0.3014], ["Mg", 0.2853, 0.4543, 0.2775], ["O", 0.8456, 0.1676, 0.2139], ["Mg", 0.7215, 0.2111, 0.4899], ["Al", 0.5689, 0.135, 0.6955], ["O", 0.67, 0.8137, 0.8891], ["O", 0.997, 0.0927, 0.471], ["O", 0.9738, 0.783, 0.3236], ["Mg", 0.8608, 0.8063, 0.7294], ["O", 0.3302, 0.8296, 0.7862], ["Al", 0.1472, 0.0855, 0.4487], ["N", 0.9344, 0.6381, 0.524], ["Al", 0.6879, 0.1667, 0.8123], ["O", 0.7197, 0.2748, 0.5662], ["N", 0.8713, 0.7412, 0.8052], ["O", 0.4183, 0.5863, 0.5222], ["Al", 0.8669, 0.1792, 0.7141], ["Mg", 0.9806, 0.6127, 0.6912], ["Mg", 0.4165, 0.0025, 0.3091], ["Al", 0.6301, 0.4859, 0.6716], ["O", 0.4843, 0.1515, 0.3615], ["Mg", 0.2684, 0.456, 0.5774], ["Mg", 0.0312, 0.3912, 0.6193], ["Mg", 0.0348, 0.7385, 0.4529], ["Al", 0.7095, 0.9054, 0.5284], ["O", 0.4066, 0.6864, 0.6215], ["Mg", 0.8291, 0.6036, 0.3529], ["O", 0.8029, 0.09, 0.8338], ["O", 0.9701, 0.5388, 0.6217], ["Al", 0.9528, 0.4382, 0.4116], ["O", 0.689, 0.2743, 0.2563], ["Al", 0.3904, 0.7215, 0.5515], ["O", 0.328, 0.6079, 0.2249], ["O", 0.89, 0.4612, 0.3525], ["O", 0.1455, 0.9081, 0.2242], ["O", 0.3488, 0.7916, 0.4944], ["O", 0.564, 0.6318, 0.4094], ["Mg", 0.3549, 0.981, 0.8404], ["Al", 0.7482, 0.1498, 0.6013], ["O", 0.6225, 0.4954, 0.8887], ["Mg", 0.252, 0.1767, 0.5845], ["Al", 0.5152, 0.5528, 0.348], ["N", 0.8566, 0.9951, 0.7335], ["Mg", 0.4275, 0.7697, 0.2694], ["Mg", 0.2648, 0.7014, 0.3688], ["Mg", 0.246, 0.1591, 0.801], ["O", 0.1804, 0.9573, 0.7839], ["O", 0.1505, 0.8027, 0.6908], ["O", 0.8306, 0.3995, 0.4596], ["O", 0.0807, 0.3323, 0.551], ["O", 0.3936, 0.1525, 0.2659], ["Al", 0.7791, 0.7606, 0.6132], ["Mg", 0.4773, 0.7548, 0.4455], ["O", 0.8058, 0.0933, 0.5414], ["N", 0.4165, 0.2015, 0.8466], ["N", 0.6001, 0.4347, 0.4996], ["O", 0.5089, 0.8209, 0.7054], ["Mg", 0.7964, 0.4785, 0.5767], ["N", 0.5767, 0.0488, 0.6351], ["O", 0.6146, 0.4981, 0.7946], ["N", 0.3372, 0.3901, 0.3455], ["Mg", 0.4529, 0.4708, 0.7562], ["Mg", 0.0873, 0.7461, 0.2735], ["Al", 0.3607, 0.1985, 0.6954], ["Mg", 0.8551, 0.3731, 0.2135], ["N", 0.3217, 0.556, 0.7484], ["Al", 0.4094, 0.7371, 0.7645], ["Mg", 0.5386, 0.5124, 0.5577], ["O", 0.125, 0.0525, 0.3803], ["O", 0.303, 0.5639, 0.4239], ["O", 0.8407, 0.6598, 0.4269], ["Mg", 0.1901, 0.1016, 0.2464], ["N", 0.1684, 0.279, 0.2311], ["Mg", 0.8909, 0.1155, 0.4118], ["Mg", 0.435, 0.4753, 0.4576], ["Al", 0.9801, 0.9435, 0.3382], ["Mg", 0.6894, 0.6692, 0.8438], ["Mg", 0.6276, 0.879, 0.3479], ["Mg", 0.1964, 0.5848, 0.4806], ["Mg", 0.3266, 0.958, 0.5094], ["O", 0.1391, 0.9326, 0.478], ["O", 0.5534, 0.0237, 0.8525], ["O", 0.6975, 0.5739, 0.6103], ["O", 0.5848, 0.8188, 0.7963], ["Al", 0.9443, 0.1032, 0.7939], ["Al", 0.6468, 0.9328, 0.8503], ["N", 0.5525, 0.2931, 0.6715], ["Mg", 0.5267, 0.1906, 0.5999], ["Mg", 0.7517, 0.7768, 0.427], ["O", 0.2025, 0.4366, 0.6609], ["Al", 0.9872, 0.1793, 0.2539], ["O", 0.1543, 0.8834, 0.8765], ["Mg", 0.0032, 0.8709, 0.5388], ["O", 0.7249, 0.1326, 0.4166], ["Al", 0.8106, 0.556, 0.7784], ["N", 0.2886, 0.2776, 0.7383], ["O", 0.9434, 0.8451, 0.6492], ["O", 0.6372, 0.5018, 0.3274], ["O", 0.9719, 0.5623, 0.7609], ["O", 0.5092, 0.6917, 0.3141], ["Al", 0.546, 0.0704, 0.4081], ["O", 0.1682, 0.5065, 0.3277], ["Al", 0.2593, 0.8964, 0.7419], ["Al", 0.1296, 0.9018, 0.6427], ["O", 0.0331, 0.3304, 0.4068], ["N", 0.3184, 0.2481, 0.4536], ["Al", 0.9918, 0.4364, 0.3073], ["Al", 0.6667, 0.9345, 0.7396], ["Mg", 0.5825, 0.312, 0.3082], ["Al", 0.1861, 0.3705, 0.7289], ["O", 0.3966, 0.0631, 0.7229], ["Al", 0.5915, 0.3625, 0.84], ["O", 0.5219, 0.554, 0.6878], ["Mg", 0.9535, 0.4087, 0.7962], ["O", 0.0474, 0.0575, 0.8307], ["N", 0.7495, 0.3548, 0.82], ["O", 0.5922, 0.9835, 0.2876], ["O", 0.4668, 0.8855, 0.389], ["O", 0.0047, 0.0423, 0.2817], ["Al", 0.0697, 0.6585, 0.5704], ["O", 0.1498, 0.8435, 0.5825], ["Al", 0.0373, 0.8872, 0.8268], ["O", 0.7976, 0.8143, 0.5487], ["O", 0.5589, 0.8689, 0.5623], ["Al", 0.5527, 0.8671, 0.6344], ["O", 0.5073, 0.1169, 0.4688], ["O", 0.7169, 0.865, 0.6398], ["N", 0.6846, 0.1166, 0.7432], ["Mg", 0.9287, 0.0309, 0.6454], ["Al", 0.9941, 0.1583, 0.5331], ["Al", 0.3783, 0.5834, 0.6775], ["O", 0.9976, 0.5305, 0.2514], ["O", 0.3776, 0.3713, 0.5923], ["Al", 0.4592, 0.2478, 0.4915], ["O", 0.2321, 0.0828, 0.6503], ["Al", 0.2088, 0.4226, 0.3804], ["N", 0.893, 0.2005, 0.6461], ["O", 0.6743, 0.8713, 0.4651], ["O", 0.826, 0.927, 0.3702], ["O", 0.0962, 0.618, 0.4225], ["O", 0.9105, 0.2458, 0.3014], ["Mg", 0.3326, 0.2184, 0.3767], ["N", 0.0107, 0.2804, 0.7615], ["O", 0.7872, 0.5922, 0.7095], ["O", 0.0451, 0.0617, 0.5735], ["Al", 0.7347, 0.1458, 0.2681], ["O", 0.3841, 0.1361, 0.5477], ["O", 0.1957, 0.6058, 0.5585], ["H", 0.1893, 0.329, 0.1969], ["H", 0.2199, 0.9117, 0.2035], ["H", 0.2351, 0.59, 0.2161], ["H", 0.4469, 0.1712, 0.2345], ["H", 0.3867, 0.2055, 0.8835], ["H", 0.7266, 0.8455, 0.9196], ["H", 0.6463, 0.4894, 0.9234], ["H", 0.1202, 0.8277, 0.9069]]}, "definitions": "The barrier for holes is the channel's valence edge less the insulator's, and that for electrons is the insulator's conduction edge less the channel's. By our own rule, the glass's valence edge passes over one filled level for every 20 anions, which in oxides usually puts it 0.2 to 0.7 eV under the highest, and with nitrogen can put it further. Its conduction edge passes over up to as many empty levels that are spread over fewer than ten atoms.", "run_times": ["r²SCAN and HSE06 on the channel in our DFT code, 2 runs (3 to 12 atoms): 22 to 28 s each on 16 vCPUs (AMD EPYC, Intel Xeon).", "melt, quench and vibrations of the glass with PET-MAD, 6 runs (128 atoms): 2,380 to 2,779 s each on 4 vCPUs (AMD EPYC).", "r²SCAN relaxation of the glass in our DFT code, 6 runs (128 atoms): 133 to 356 s each on 16 vCPUs (AMD EPYC).", "levels of the glass in our DFT code, once with HSE06 and twice with dielectric-dependent PBE0, 6 runs (128 atoms): 205 to 365 s each on 16 vCPUs (AMD EPYC, Intel Xeon).", "melt and quench of the film with PET-MAD, 16 runs (157 atoms): 1,321 to 4,149 s each on 4 vCPUs (AMD EPYC, Intel Xeon).", "relaxation of the sheet on the film with PET-MAD and D3, 16 runs (193 atoms): 454 to 934 s each on 4 vCPUs (AMD EPYC, Intel Xeon).", "r²SCAN+rVV10 relaxation of the stack in our DFT code, 16 runs (193 atoms): 60 to 250 s each on 16 vCPUs (AMD EPYC, Intel Xeon)."]}